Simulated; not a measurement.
{"series": "Defects between the atoms in AlSb, at a charge of 0, as scatterers of heat", "what_changes": "the guest", "about": "These values are gathered from the members' own records, and the series may have further members that aren't given here. A pair of members is compared in the methods that have both. The methods disagree on it if two put it in opposite orders, each by more than any stated margin, and it's otherwise too close to tell if one is within that margin. Signs are counted likewise. A percentage is null where the mean size is within the margin. Agreement between methods doesn't show that they're right.", "quantities": [{"quantity": "the thermal resistivity that 1e20 defects per cm³ add at 300 K, in m K/kW", "methods_and_checks": ["Each value is from VASP's force constants in that method, our T-matrix for one defect, and phono3py's Boltzmann equation, with our own sum over the three lowest branches. HSE06 and PBEsol take part of their force constants from r²SCAN, so the three aren't independent. Scattering by free carriers is left out, and for dopants that give them the measured added resistivity is typically four times r²SCAN's. For other impurities r²SCAN's is typically off by a factor of 1.6, either way. Both missed our pass mark of 1.5. Defects nearly always lower the conductivity, so the tally of signs says little here."]}, {"quantity": "the fall in the conductivity, as a mean over directions, at 300 K with 1e20 defects per cm³, in per cent", "methods_and_checks": ["Each value is from VASP's force constants in that method, our T-matrix for one defect, and phono3py's Boltzmann equation, with our own sum over the three lowest branches. HSE06 and PBEsol take part of their force constants from r²SCAN, so the three aren't independent. Scattering by free carriers is left out, and for dopants that give them the measured added resistivity is typically four times r²SCAN's. For other impurities r²SCAN's is typically off by a factor of 1.6, either way. Both missed our pass mark of 1.5. Defects nearly always lower the conductivity, so the tally of signs says little here."]}]}